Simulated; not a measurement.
{"formula": "Pt2CuZn4", "space_group": "P2_1/c", "property": "orbital make-up of the electronic states", "method": {"name": "r²SCAN, with Löwdin's projections of the states", "program": "our DFT code", "known_error": "In our tests on 61 crystals, our DFT code and VASP agreed within 0.05 eV on a centre and 1 point on a share nine times in ten, but another choice of orbitals often changes a share by 10 to 60% of itself, and typically moves a centre by 0.1 eV, or by 0.3 for an early metal's d and 0.7 for a metal's p."}, "notes": ["Our DFT code projects the states on free atoms' orbitals, made orthogonal by Löwdin's method, and our own script averages over energy, so counts and shares are approximate.", "A shell's centre is the mean energy of the middle 80% of its filled states, over all its element's atoms, and its marks are the means around their 10% and 90% points. Its count includes its share of the bonds, so a formally empty shell has one too.", "In our tests against measurement (in arXiv:1505.05245 and arXiv:2007.11150), r²SCAN put the d states of Zn and Cd 1.6 to 3.2 eV too high.", "Energies are from the Fermi level, and states are counted down to −12 eV, or −17 for Zn 3d. A shell may have gaps between its marks, so its centre is a mean and needn't be a level. Weight in a distant band can pull a mark far out, and the centre too.", "Densities of states are of both spins, and are converged to about 5%, except beside narrow peaks and in dips. Those at the Fermi level are averaged over about 0.1 eV, so beside a steep edge they take in its tail.", "These states are calculated without spin–orbit coupling, which would split Pt 5d."], "caution": "Some of these results are doubtful; see the notes after them.", "structure": {"cell": {"a": 4.8, "b": 6.77, "c": 6.585, "beta": 93.43}, "sites": [["Pt", "4e", 0.338, 0.0158, 0.3119], ["Cu", "2a", 0, 0, 0], ["Zn", "4e", 0.1355, 0.142, 0.6576], ["Zn", "4e", 0.4349, 0.6901, 0.4978]], "relaxed_in": "r²SCAN", "starting_structure": "a calculated one from the Alexandria database"}, "values": {"filled_shells": {"Pt 5d": {"electrons_per_atom": 9.4, "centre_eV": -3.5, "lower_mark_eV": -6.0, "upper_mark_eV": -2.0}, "Cu 3d": {"electrons_per_atom": 9.8, "centre_eV": -3.11, "lower_mark_eV": -4.4, "upper_mark_eV": -2.2}, "Zn 3d": {"electrons_per_atom": 10.0, "centre_eV": -7.38, "lower_mark_eV": -7.9, "upper_mark_eV": -6.7}}, "states_at_the_fermi_level_per_eV_per_atom": 0.25, "mean_states_per_eV_per_atom_in_ranges_from_the_fermi_level": {"−1.5 to 0 eV": 0.27, "−0.3 to 0 eV": 0.27, "0 to 0.3 eV": 0.27, "0 to 1.5 eV": 0.31}, "shares_at_the_fermi_level_percent": {"Pt 5d": 17, "Cu 3d": 3, "Zn 3d": 1, "the rest": 78}, "states_at_the_fermi_level_per_eV_per_atom_of_its_element": {"Pt 5d": 0.15, "Cu 3d": 0.054, "Zn 3d": 0.007}}, "ground_state": {"method": "r²SCAN", "program": "our DFT code", "energy_above_hull_meV_per_atom": 104, "magnetic_order": "none"}, "notes_on_the_results": {"notes": ["Within 1.5 eV of the Fermi level the density of states, per eV and atom and averaged over about 0.1 eV, is highest (0.37) at +1.20 eV. Within 1.5 eV of the Fermi level it is lowest (0.24) at −0.85 eV.", "The rest of the states lies in shells that aren't named, such as most elements' outer s, or in no orbital, as between the atoms. At the Fermi level it is so large that the named shells are a poor description. Most metals' empty p shells aren't projected on, so their neighbours' counts and shares take in part of that weight."]}, "run_times": {"this_property": ["Our DFT code, r²SCAN single point with density of states (14 atoms, 288 k-points, 1,400-point k-mesh for the density of states): 1.8 min on 16 vCPUs (Intel Xeon)."]}}